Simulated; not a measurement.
{"formula": "Y2MoO6", "space_group": "P4_2/mnm", "property": "band gap", "method": {"name": "HSE06, without phonons or spin–orbit coupling, but for the values that name the coupling", "program": "dft", "known_error": "In our tests on 25 oxides of early transition metals to which it gave 2 to 4 eV, HSE06 missed the measured gap, mostly an edge of absorption, by 0.4 eV on average, and was usually too wide."}, "caution": "The crystal's structure or ground state is in some doubt; see the notes after the results.", "values": {"band_gap_eV": 3.27, "gap_type": "direct", "valence_top_at": "Γ", "conduction_bottom_at": "Γ", "least_direct_gap_eV": 3.27, "band_gap_with_spin_orbit_eV": 3.26}, "structure": {"cell": {"a": 4.953, "c": 9.892}, "sites": [["Y", "4e", 0, 0, 0.3319], ["Mo", "2a", 0, 0, 0], ["O", "4f", 0.2741, 0.2741, 0], ["O", "8j", 0.3159, 0.3159, 0.3553]], "relaxed_in": "r²SCAN", "starting_structure": "a calculated one from the Alexandria database"}, "ground_state": {"method": "r²SCAN", "program": "dft", "energy_above_hull_meV_per_atom": 127, "band_gap_eV": 2.31, "magnetic_order": "none"}, "notes_on_the_results": {"notes": ["The gap with spin–orbit coupling is HSE06's, less the 0.01 eV that the coupling takes from the gap in r²SCAN on this structure.", "The remaining notes are on the crystal's structure and ground state.", "The crystal lies 127 meV per atom above another structure of this formula, a measured one (COD 1533443) in space group C2/c."]}, "run_times": {"this_property": ["HSE06 single point with band energies (18 atoms, 75 k-points, bands at 5 k-points): 17 s on 16 vCPUs (AMD EPYC).", "r²SCAN+SOC single point with band energies (18 atoms, 75 k-points, with a search for the band edges over many further k-points): 8 s on 16 vCPUs (AMD EPYC).", "Together these used 6.7 vCPU-minutes.", "Of these, the runs added for a study of the band edges with spin–orbit coupling (methods run: r²SCAN+SOC) used 2.1 vCPU-minutes.", "A calculation may also rest on runs that weren't added for it."]}}